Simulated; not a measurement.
{"formula": "C10H9ClCuN2O5", "space_group": "C2/m", "property": "magnetic ground state among collinear orders", "method": {"name": "r²SCAN+rVV10", "program": "dft", "known_error": "On insulators without a U in our tests, it told rightly whether a magnet has a net moment or is an antiferromagnet in 124 of 135, missed measured ordered moments by 0.4 μB on average, and gave an order to 9 of 22 that really have none. Its competing phases and elements may have used any of our builds. Put on one zero, their energies agreed within 0.13 meV per atom in nine of ten, but about one magnetic run in fifty ended in another state."}, "notes": ["The moments are spins alone, and a site's is that within a sphere whose radius is about 0.4 of its atom's shortest bond.", "A label such as O1 counts that element's sites, in the structure's order.", "Without a U, the gap in r²SCAN+rVV10 of a compound with moments on an open d shell can be several times too narrow."], "caution": "Some of these results are doubtful; see the notes after them.", "structure": {"cell": {"a": 13.091, "b": 15.074, "c": 6.113, "beta": 112.77}, "sites": [["N", "8j", 0.0543, 0.1938, 0.2279], ["H", "4i", 0.1197, 0, 0.3333], ["H", "8j", 0.0544, 0.4158, 0.1791], ["H", "8j", 0.1214, 0.1195, 0.5333], ["H", "8j", 0.161, 0.4016, 0.614], ["H", "8j", 0.1936, 0.2501, 0.7956], ["Cu", "4g", 0, 0.095, 0], ["C", "8j", 0.033, 0.2752, 0.1281], ["C", "8j", 0.071, 0.3514, 0.2626], ["C", "8j", 0.1094, 0.1861, 0.4618], ["C", "8j", 0.1305, 0.3433, 0.5052], ["C", "8j", 0.1488, 0.2595, 0.6068], ["O", "4i", 0.0426, 0, 0.2278], ["O", "4i", 0.2455, 0, 0.6841], ["O", "4i", 0.3688, 0, 0.0871], ["O", "8j", 0.1997, 0.0789, 0.9698], ["Cl", "4i", 0.253, 0, 0.9275]], "relaxed_in": "r²SCAN+rVV10", "starting_structure": "a measured one from the Crystallography Open Database"}, "values": {"magnetic_order": "ferromagnetic", "kind_of_order_is_decided_in_this_method": false, "net_moment_μB_per_formula_unit": 1.0, "magnetisation_T": 0.042, "site_moments_μB": {"N": 0.05, "Cu": 0.67, "O1": 0.08}, "list_of_orders": [{"order": "spins opposed in none of the Cu–Cu pairs at 2.87 Å, all at 6.11 Å and none at 8.04 Å", "energy_meV_per_magnetic_atom": 0.0}, {"order": "spins opposed in none of the Cu–Cu pairs at 2.87 Å, all at 6.11 Å and half at 8.04 Å", "energy_meV_per_magnetic_atom": 0.0}, {"order": "spins opposed in none of the Cu–Cu pairs at 2.87 Å, none at 6.11 Å and all at 8.04 Å", "energy_meV_per_magnetic_atom": 0.0}, {"order": "spins opposed in none of the Cu–Cu pairs at 2.87 Å, all at 6.11 Å and all at 8.04 Å", "energy_meV_per_magnetic_atom": 0.0}, {"order": "parallel spins", "energy_meV_per_magnetic_atom": 0}, {"order": "spins opposed in all of the Cu–Cu pairs at 2.87 Å, all at 6.11 Å and none at 8.04 Å", "energy_meV_per_magnetic_atom": 6.3}]}, "ground_state": {"method": "r²SCAN+rVV10", "program": "dft", "energy_above_hull_meV_per_atom": 511}, "notes_on_the_results": {"notes": ["By their coarse meshes of k-points, the list's energies can be several meV off.", "Its volume ends 6% smaller than in the measured structure from which it began. The calculation leaves out thermal and zero-point expansion.", "The magnetic order is undecided, since the lowest states are too close to rank with confidence. One of them has opposed spins and no net moment, and the values are for another.", "This is the lowest state found from 13 collinear starts. The list's distances and energies, per Cu, are from rougher runs with fewer k-points, on the structure relaxed from parallel spins. With the full k-points, and relaxed only where that promised a gain, the best other state lies within 0.1 meV per Cu of it. The list leaves out further states, from 0.0 up."]}}